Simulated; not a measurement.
{"subject": "A step of wet etching: the Si–H bond of Si(GeH₃)₂(SiH₃)–H, attacked in water by HO₂⁻, as an oxidant, with 3 further water molecules", "context": "The cluster is a free molecule that stands for one site of SiGe, with no lattice to hold it. The etchant is met in the SC-1 clean. Clusters and etchants are crossed systematically, so this needn't be a workable etch, and one step's rate isn't a film's etch rate.", "cluster_smiles": "[SiH3][Si:1]([GeH3])([GeH3])[H:2]", "etchant_smiles": "[O-:3][OH:4]", "numbered_atoms": "1 is the centre, 2 leaves it, and 3 or an atom like it attacks, and parts from 4. Protons on N, O, S and halogens are free to move, so the names are of the starting forms.", "total_charge": -1, "method": {"search": "A learned potential (OrbMol-v2), with a correction for the solvent that we fitted to DFT, searched at random for the complexes, intermediates and saddles, with protons passing directly or by way of the other molecules. It kept only paths on which the named etchant breaks the named bond, though a water may bind the centre too, and which leave the cluster's other bonds whole. So an attack by another of the molecules, on another bond or on a capping group may be faster. Most of that search ran on a quicker network that we taught to copy the potential, which then refined the lowest. All structures are closed shells, so no path by way of radicals, or of the solid's own electrons and holes, was searched.", "structures_and_vibrations": "B3LYP-D4 in PySCF, in a C-PCM continuum of water with SMD's radii (but at least 2 Å for metals), then converged the lowest candidates, followed each saddle downhill to both its ends by relaxations in short steps, and gave the vibrations, by differences of its forces. Its basis is def2-SVP on H to F, and def2-TZVP on heavier atoms without the main groups' f functions, with diffuse functions on N, chalcogens and halogens. Every structure, vibration and energy here is from DFT or beyond. ", "energies": "Final energies are single points by PySCF, in the def2-TZVPD basis with density fitting, in SMD's continuum of water at 25 °C, with SMD18's radii for Br and I and at least 2 Å for each metal. Elements past Kr have def2's scalar-relativistic core potentials, and there is no other relativity, no spin–orbit coupling and no counterpoise correction. The second continuum is C-PCM, with 1.2 times the van der Waals radii (1.32 Å for H, and at least 2.4 Å for metals) and no surface tensions. The values in a vacuum are on the same structures. There most ions with two or more negative charges don't bind their last electrons, which only the basis holds in. CCSD(T) is a composite estimate of its basis limit in a vacuum, with ωB97M-V's solvation energy added: Hartree–Fock in quadruple zeta, MP2's correlation extrapolated from triple and quadruple zeta (both by PySCF), and Psi4's DLPNO-CCSD(T) less its local MP2 in triple zeta, with its normal cut-offs, but for a tight one on pairs and looser ones on triples. The bases are jun-cc-pV(n+d)Z for H, B to F and Al to Cl, cc-pwCVnZ for the d block, and aug-cc-pwCVnZ less its highest diffuse shell for the heavier p block, with core potentials from Cu on. The d block's outer cores and the heavier p block's d shells are correlated, and other cores are frozen. On 14 small reactions of ours, the local approximation was 0.014 eV (0.6% of their mean size) from canonical CCSD(T) on average, and at most 0.04 eV (3%), and bound every complex a little too weakly.", "charges_and_bond_orders": "Charges, Wiberg's bond orders (both in intrinsic atomic orbitals) and frontier levels are ωB97M-V's in SMD. Atoms are numbered by their lines in that point's own structure, and angles are in degrees.", "free_energies": "A free energy adds to each method's energy the zero-point and thermal terms of a rigid rotor and harmonic oscillator, with Grimme's free-rotor entropy for soft modes, at 1 mol/L. Each state is the lowest arrangement that was found for it, with no symmetry number or entropy of conformers, so values are for one bond. Changes of conformer and of hydrogen bonds, the moves of protons away from an intermediate's centre or within the reactants' and products' complexes, and a metal's uptake of water are all taken to be fast.", "barriers_and_rates": "The barrier is the largest rise in free energy along the path, from the separate reactants, their complex, or any intermediate that is reached before that rise's top. B3LYP-D4, with estimated thermal terms, judges which minima off the path are so reached. But where such a minimum seemed deep enough to raise the barrier, and its way in lay within about 30 kJ/mol of that top, ωB97M-V at 25 °C settles it for all methods. Every method's barrier is along the path that is lowest by ωB97M-V, which needn't be its own lowest. Rates are Eyring's, with no tunnelling or recrossing. The continuum is that of pure water at 25 °C at every temperature, which is a rough stand-in for a hot or concentrated bath, and its own entropy is counted in the energy. Bringing molecules together costs a gas's entropy here, so a barrier from the separate reactants probably grows too fast with temperature, by roughly 15 kJ/mol in 100 K, and these rates give no reliable activation energy."}, "known_errors": "These calculations missed their check against measurements, in every method. On 31 measured rates of molecules in water, ωB97M-V's barriers are 13 kJ/mol (17%) off on average, which is over a hundredfold in rate. It orders 49 of 53 clearly different pairs of molecules' rates rightly, but its differences are about as far off as the measured ones are large. Against 19 etch rates of Si, Ge and their compounds, each taken as one site's barrier, it's 27 kJ/mol (30%) off, and orders only 16 of 21 clear pairs rightly, so it doesn't predict selectivities. Its 22 activation energies are 30 kJ/mol (51%) too low on average. No molecule tested an oxidation, fluoride's attack on Si, or any bond of Si or Ge but Si–O, and nothing tested HfO₂, ZrO₂, a low-k film or any III–V compound but AlN. For Si–Si and Si–H bonds, ωB97M-V's barriers are 4 kJ/mol (5%) off on average against five etch rates of silicon, in baths with no oxidant. In our oxidations by peroxides, ωB97M-V is on average 14 kJ/mol (about 12% of the barrier) above CCSD(T) at 100 highest saddles whose O–O is over 1.7 Å, by up to 49, but on average level with it at 292 shorter ones. So a barrier with a long O–O is probably too high, and its choice between two mechanisms with unlike O–O lengths is unreliable. The products' complex is the lowest oxidised form that was found, which may lie further steps beyond the last saddle. In our own tests, three new searches in place of the one, with an earlier and less thorough way of following them up, moved 102 barriers by 4 kJ/mol (6%) on average, 13 of them by over 10, and by at most 26. Converging and vibrating the structures again in a triple-zeta basis on every atom moved 21 smaller cases' barriers by 1.2 kJ/mol (1.4%) on average, and by at most 4. The forces leave out the grid's response. Adding it, on a finer grid, moved 34 structures' free energies by 0.3 kJ/mol on average (0.4% of a typical barrier), and by at most 3.", "separate_reactants": {"about": "The zero of every level is the cluster alone at 1 mol/L, and the etchant together with its waters at 1 mol/L, each in the continuum. The etchant's waters are arranged as in a further search, for forms with fewer hydrogen bonds, whose softer vibrations lower the free energy. ", "cluster": {"centre": "Si2", "centre's_charge": 0.09, "centre's_neighbours": [{"atoms": "Si2–H8", "group": "H, which leaves", "length_ang": 1.49, "bond_order": 0.96, "charge": -0.1}, {"atoms": "Si2–Si1", "group": "SiH₃", "length_ang": 2.343, "bond_order": 1.0, "charge": 0.41, "angle_from_the_leaving_atom": 109}, {"atoms": "Si2–Ge3", "group": "GeH₃", "length_ang": 2.392, "bond_order": 0.99, "charge": 0.25, "angle_from_the_leaving_atom": 109}, {"atoms": "Si2–Ge4", "group": "GeH₃", "length_ang": 2.392, "bond_order": 0.99, "charge": 0.25, "angle_from_the_leaving_atom": 109}], "highest_filled_eV": -9.526, "lowest_empty_eV": 1.182}, "etchant_with_its_waters": {"molecules": "HO₂⁻ + 3 H₂O", "highest_filled_eV": -8.871, "imaginary_modes_counted_as_real_per_cm": ["54i"]}}, "mechanism": "oxidation in several steps", "lowest_path_found": [{"point": "the reactants' complex", "molecules": "Ge₂Si₂H₁₀ + HO₂⁻ + 3 H₂O", "free_energy_at_25_C_kJ_per_mol": {"PBE0-D3(BJ)": 45.9, "r²SCAN-D4": 40.8, "ωB97M-V in C-PCM": 41.1}, "energy_without_thermal_terms_by_ωB97M-V_kJ_per_mol": -32.6, "centre": "Si2", "centre's_charge": 0.1, "centre's_neighbours": [{"atoms": "Si2–H5", "group": "H, which leaves", "length_ang": 1.496, "bond_order": 0.94, "charge": -0.12}, {"atoms": "Si2–Si1", "group": "SiH₃", "length_ang": 2.337, "bond_order": 1.0, "charge": 0.43, "angle_from_the_leaving_atom": 109}, {"atoms": "Si2–Ge3", "group": "GeH₃", "length_ang": 2.389, "bond_order": 0.99, "charge": 0.25, "angle_from_the_leaving_atom": 108}, {"atoms": "Si2–Ge4", "group": "GeH₃", "length_ang": 2.393, "bond_order": 0.99, "charge": 0.24, "angle_from_the_leaving_atom": 106}]}, {"point": "saddle 1", "what": "Between the two ends of its descents, Si2–O6 forms.", "unstable_mode_per_cm": "88i", "that_mode_mostly_changes": ["Si2–O6"], "free_energy_at_25_C_kJ_per_mol": {"PBE0-D3(BJ)": 53.9, "r²SCAN-D4": 47.1, "ωB97M-V in C-PCM": 38.9}, "energy_without_thermal_terms_by_ωB97M-V_kJ_per_mol": -23.7, "centre": "Si2", "centre's_charge": 0.2, "centre's_neighbours": [{"atoms": "Si2–H5", "group": "H, which leaves", "length_ang": 1.532, "bond_order": 0.84, "charge": -0.21}, {"atoms": "Si2–Si1", "group": "SiH₃", "length_ang": 2.344, "bond_order": 0.98, "charge": 0.4, "angle_from_the_leaving_atom": 96}, {"atoms": "Si2–Ge3", "group": "GeH₃", "length_ang": 2.391, "bond_order": 0.97, "charge": 0.24, "angle_from_the_leaving_atom": 98}, {"atoms": "Si2–Ge4", "group": "GeH₃", "length_ang": 2.387, "bond_order": 0.98, "charge": 0.24, "angle_from_the_leaving_atom": 97}, {"atoms": "Si2–O6", "group": "O(O)", "length_ang": 2.302, "bond_order": 0.16, "charge": -0.54, "hydrogen_bonds_accepted": 2, "angle_from_the_leaving_atom": 177}]}, {"point": "intermediate 1", "what": "an adduct", "molecules": "Ge₂Si₂H₁₁O₂⁻ + 3 H₂O", "free_energy_at_25_C_kJ_per_mol": {"PBE0-D3(BJ)": 33.1, "r²SCAN-D4": 25.2, "ωB97M-V in C-PCM": 15.9}, "energy_without_thermal_terms_by_ωB97M-V_kJ_per_mol": -38.7, "centre": "Si2", "centre's_charge": 0.44, "centre's_neighbours": [{"atoms": "Si2–H5", "group": "H, which leaves", "length_ang": 1.491, "bond_order": 0.9, "charge": -0.15}, {"atoms": "Si2–Si1", "group": "SiH₃", "length_ang": 2.34, "bond_order": 0.97, "charge": 0.34, "angle_from_the_leaving_atom": 119}, {"atoms": "Si2–Ge3", "group": "GeH₃", "length_ang": 2.406, "bond_order": 0.92, "charge": 0.17, "angle_from_the_leaving_atom": 123}, {"atoms": "Si2–Ge4", "group": "GeH₃", "length_ang": 2.599, "bond_order": 0.67, "charge": -0.04, "angle_from_the_leaving_atom": 87}, {"atoms": "Si2–O6", "group": "O(O)", "length_ang": 1.877, "bond_order": 0.38, "charge": -0.53, "hydrogen_bonds_accepted": 2, "angle_from_the_leaving_atom": 91}]}, {"point": "saddle 2", "what": "Between the two ends of its descents, H5–O6 forms, Si2–H5 breaks and O6–O7 breaks.", "unstable_mode_per_cm": "677i", "that_mode_mostly_changes": ["H5–O6", "O6–O7"], "free_energy_at_25_C_kJ_per_mol": {"PBE0-D3(BJ)": 93.3, "r²SCAN-D4": 60.2, "ωB97M-V in C-PCM": 101.9}, "energy_without_thermal_terms_by_ωB97M-V_kJ_per_mol": 42.6, "centre": "Si2", "centre's_charge": 0.49, "centre's_neighbours": [{"atoms": "Si2–H5", "group": "H, which leaves", "length_ang": 1.582, "bond_order": 0.59, "charge": -0.09}, {"atoms": "Si2–Si1", "group": "SiH₃", "length_ang": 2.346, "bond_order": 0.95, "charge": 0.33, "angle_from_the_leaving_atom": 120}, {"atoms": "Si2–Ge3", "group": "GeH₃", "length_ang": 2.485, "bond_order": 0.8, "charge": 0.09, "angle_from_the_leaving_atom": 87}, {"atoms": "Si2–Ge4", "group": "GeH₃", "length_ang": 2.409, "bond_order": 0.92, "charge": 0.16, "angle_from_the_leaving_atom": 128}, {"atoms": "Si2–O6", "group": "O(O)", "length_ang": 1.766, "bond_order": 0.51, "charge": -0.61, "hydrogen_bonds_accepted": 0, "angle_from_the_leaving_atom": 60}], "other_changing_bonds": [{"atoms": "H5–O6", "length_ang": 1.687, "bond_order": 0.22}, {"atoms": "O6–O7", "length_ang": 1.733, "bond_order": 0.67}]}, {"point": "the products' complex", "molecules": "Ge₂Si₂H₉O⁻ + 4 H₂O", "free_energy_at_25_C_kJ_per_mol": {"PBE0-D3(BJ)": -391.6, "r²SCAN-D4": -395.2, "ωB97M-V in C-PCM": -398.1}, "energy_without_thermal_terms_by_ωB97M-V_kJ_per_mol": -463.9, "centre": "Si2", "centre's_charge": 0.65, "centre's_neighbours": [{"atoms": "Si2–H5", "group": "H(O), which leaves", "length_ang": 4.505, "bond_order": 0, "charge": 0.38}, {"atoms": "Si2–Si1", "group": "SiH₃", "length_ang": 2.358, "bond_order": 0.93, "charge": 0.32}, {"atoms": "Si2–Ge3", "group": "GeH₃", "length_ang": 2.409, "bond_order": 0.92, "charge": 0.15}, {"atoms": "Si2–Ge4", "group": "GeH₃", "length_ang": 2.408, "bond_order": 0.92, "charge": 0.15}, {"atoms": "Si2–O7", "group": "O", "length_ang": 1.62, "bond_order": 0.9, "charge": -1.01, "hydrogen_bonds_accepted": 3}]}], "barrier": {"at_25_C_kJ_per_mol": {"ωB97M-V": 109.4, "PBE0-D3(BJ)": 93.3, "r²SCAN-D4": 60.2, "LC-ωPBE-D3(BJ)": 138.0, "ωB97M-V in C-PCM": 101.9}, "range_over_the_methods_kJ_per_mol": 77.8, "that_range_as_percent_of_ωB97M-V's_barrier": 71, "by_ωB97M-V_it_runs": "from the separate reactants to saddle 2", "its_parts_by_ωB97M-V_kJ_per_mol": {"energy_in_a_vacuum": -42.9, "the_continuum": 85.6, "zero_point_energy": 5.1, "thermal_enthalpy": -2.6, "minus_T_times_entropy": 64.2}, "the_same_rise_by_the_structures'_B3LYP-D4_kJ_per_mol": 103.3}, "rates": [{"celsius": 25, "barrier_by_ωB97M-V_kJ_per_mol": 109.4, "log10_of_the_rate_per_second_with_1_mol_per_L_of_etchant": {"ωB97M-V": -6.4, "PBE0-D3(BJ)": -3.5, "r²SCAN-D4": 2.3, "LC-ωPBE-D3(BJ)": -11.4, "ωB97M-V in C-PCM": -5.1}, "log10_of_the_dilute_rate_constant_from_the_separate_reactants_by_ωB97M-V_L_per_mol_s": -6.4}, {"celsius": 80, "barrier_by_ωB97M-V_kJ_per_mol": 120.6, "log10_of_the_rate_per_second_with_1_mol_per_L_of_etchant": {"ωB97M-V": -5.0, "PBE0-D3(BJ)": -2.6, "r²SCAN-D4": 2.3, "LC-ωPBE-D3(BJ)": -9.2, "ωB97M-V in C-PCM": -3.9}}], "net_reaction": {"about": "That bond's reaction with the neutral reagent, between separate molecules in the continuum with no explicit water, each at 1 mol/L but for water, which is pure. The path's own products may differ from these, as by taking up water. Against eight measured equilibria, ωB97M-V's net reactions are 28 kJ/mol (109%) too favourable for the four in which HF replaces a borate's OH, and 6 (47%) off on average for the rest.", "smiles": "OO + [SiH3][SiH]([GeH3])[GeH3] >> O + O[Si]([SiH3])([GeH3])[GeH3]", "free_energy_at_25_C_kJ_per_mol": {"ωB97M-V": -395.1, "PBE0-D3(BJ)": -388.6, "r²SCAN-D4": -391.3, "CCSD(T)": -406.1, "ωB97M-V in C-PCM": -392.8}, "energy_without_thermal_terms_by_ωB97M-V_kJ_per_mol": -411.1}, "other_saddles_or_held_points": {"about": "These are the structures' own B3LYP-D4 energies, with no thermal terms, above the reactants' complex. None is on the paths above.", "list": [{"between": ["the reactants' complex", "an adduct"], "is_a_saddle": true, "energy_kJ_per_mol": 28.0, "changing_bonds_ang": ["Si–O 2.33"]}, {"between": ["the reactants' complex", "the products' complex"], "is_a_saddle": true, "energy_kJ_per_mol": 86.5, "changing_bonds_ang": ["Si–H 1.59", "Si–O 2.63", "H–O 1.32", "O–O 1.80"]}]}, "starts_in_the_search": 7986, "series": ["Si–H, with SiH₃ or GeH₃ on the centre, in which what changes is the number of GeH₃ groups on the centre", "Si(GeH₃)₂(SiH₃)–H with each etchant"], "structures_ang": {"the separate cluster": ["Si -1.937 -0.608 0.933", "Si -0.317 0.484 -0.358", "Ge 1.332 1.467 1.070", "Ge 0.727 -1.076 -1.842", "H -2.601 0.336 1.872", "H -1.293 -1.685 1.732", "H -2.983 -1.226 0.074", "H -0.971 1.559 -1.157", "H 0.694 2.475 2.049", "H 2.033 0.369 1.898", "H 2.407 2.207 0.246", "H 1.813 -0.384 -2.692", "H 1.397 -2.203 -1.029", "H -0.302 -1.716 -2.797"], "the reactants' complex": ["Si 2.699 -0.736 0.221", "Si 1.076 -0.291 1.842", "Ge -0.541 -2.045 1.977", "Ge 0.032 1.831 1.474", "H 1.748 -0.191 3.174", "O -0.039 -0.551 -0.965", "O 0.095 -1.619 -1.958", "O -2.348 2.026 -2.329", "O 0.430 1.622 -2.282", "O -2.629 -0.386 -0.924", "H 2.424 -1.996 -0.523", "H 4.032 -0.935 0.865", "H 2.858 0.377 -0.747", "H -0.476 -2.764 3.347", "H -0.313 -3.114 0.888", "H -1.976 -1.500 1.821", "H -0.202 2.552 2.822", "H 0.924 2.750 0.609", "H -1.333 1.700 0.774", "H 0.854 -2.125 -1.620", "H -2.572 1.220 -1.811", "H -1.365 1.997 -2.361", "H 0.853 2.228 -1.655", "H 0.291 0.757 -1.752", "H -2.908 -0.342 0.002", "H -1.613 -0.466 -0.886"], "saddle 1": ["Si -1.952 -1.271 -0.747", "Si -1.011 0.820 -1.233", "Ge -1.419 2.662 0.236", "Ge 0.939 0.845 -2.609", "H -2.021 1.201 -2.321", "O 0.464 0.134 0.396", "O 1.378 1.169 0.861", "O 1.228 -2.893 2.471", "O -0.557 -0.723 2.673", "O 2.013 -1.944 -0.066", "H -2.367 -1.929 -2.019", "H -1.075 -2.227 -0.023", "H -3.189 -1.099 0.070", "H -1.348 2.298 1.735", "H -2.837 3.240 -0.016", "H -0.438 3.837 0.008", "H 2.253 1.116 -1.832", "H 1.134 -0.515 -3.321", "H 0.864 1.922 -3.720", "H 1.948 1.318 0.084", "H 0.587 -2.171 2.658", "H 1.586 -2.646 1.589", "H -0.343 -0.061 3.346", "H -0.193 -0.349 1.812", "H 1.435 -1.129 0.072", "H 2.920 -1.608 -0.101"], "intermediate 1": ["Si -1.974 0.808 -0.858", "Si -0.508 -0.924 -0.289", "Ge -0.008 -1.267 2.039", "Ge -2.564 -2.496 -0.052", "H -0.027 -1.843 -1.361", "O 1.075 0.081 -0.387", "O 1.351 0.493 -1.761", "O 1.212 2.351 1.127", "O 1.365 3.236 -1.466", "O 3.429 -1.128 0.280", "H -2.784 0.455 -2.059", "H -2.940 1.006 0.261", "H -1.357 2.138 -1.133", "H 0.185 -2.775 2.333", "H 1.231 -0.541 2.620", "H -1.227 -0.817 2.881", "H -2.198 -3.981 0.311", "H -3.707 -2.199 0.984", "H -3.389 -2.702 -1.374", "H 1.328 1.484 -1.697", "H 1.189 1.471 0.674", "H 2.032 2.350 1.643", "H 1.323 3.130 -0.485", "H 0.492 3.579 -1.713", "H 2.568 -0.703 0.043", "H 3.902 -1.207 -0.562"], "saddle 2": ["Si 0.296 -1.272 2.427", "Si 1.208 -0.938 0.292", "Ge 1.877 -3.303 -0.077", "Ge -0.503 -0.905 -1.404", "H 2.740 -0.571 0.146", "O 1.706 0.756 0.281", "O 0.487 1.979 0.418", "O -2.709 3.126 -1.167", "O -2.092 1.685 1.213", "O -0.053 2.779 -2.092", "H -0.844 -2.229 2.346", "H 1.301 -1.876 3.350", "H -0.206 -0.034 3.087", "H 0.758 -4.363 0.157", "H 2.379 -3.574 -1.527", "H 3.058 -3.756 0.833", "H -1.049 -2.328 -1.684", "H 0.064 -0.383 -2.751", "H -1.730 -0.019 -1.086", "H 0.999 2.594 0.968", "H -2.600 2.640 -0.320", "H -1.826 3.038 -1.588", "H -2.354 0.775 1.005", "H -1.126 1.717 0.990", "H 0.217 2.481 -1.181", "H 0.003 1.979 -2.637"], "the products' complex": ["Si -0.197 2.739 -1.436", "Si 0.510 0.720 -0.443", "Ge 2.186 1.304 1.185", "Ge 1.660 -0.527 -2.151", "H -1.082 -3.344 0.671", "O -3.104 1.007 0.314", "O -0.706 -0.119 0.221", "O -1.400 -2.412 -0.883", "O -0.343 -1.117 2.642", "O -0.844 -3.672 1.567", "H -0.830 3.657 -0.447", "H -1.190 2.510 -2.524", "H 0.962 3.460 -2.035", "H 1.636 2.246 2.284", "H 3.400 2.022 0.547", "H 2.735 0.053 1.915", "H 0.753 -0.858 -3.362", "H 2.198 -1.877 -1.617", "H 2.878 0.252 -2.706", "H -2.341 -2.349 -1.103", "H -1.162 -1.515 -0.494", "H -2.191 0.595 0.300", "H -3.026 1.756 0.922", "H -0.464 -0.706 1.732", "H -0.633 -2.842 2.050", "H 0.595 -0.984 2.849"]}, "run_times": ["search by a learned potential (OrbMol-v2) plus a model of solvation (26 atoms): 540 s on 32 vCPUs (AMD EPYC).", "convergence of saddles, with the descents to their ends, by B3LYP-D4 in C-PCM water, in PySCF, 6 runs (26 atoms): 65 to 1,210 s each on 8 vCPUs (AMD EPYC, Intel Xeon).", "relaxation of the lowest candidates by B3LYP-D4 in C-PCM water, in PySCF, 4 runs (15 to 26 atoms): 229 to 559 s each on 8 vCPUs (AMD EPYC, Intel Xeon).", "vibrations by B3LYP-D4 in C-PCM water, in PySCF, 7 runs (14 to 26 atoms): 179 to 1,095 s each on 16 vCPUs (AMD EPYC, Intel Xeon).", "search by a learned potential (OrbMol-v2) plus a model of solvation, 3 runs (12 to 15 atoms): 23 to 329 s each on 16 vCPUs (AMD EPYC).", "relaxation of the lowest candidates by B3LYP-D4 in C-PCM water, in PySCF, 4 runs (3 to 14 atoms): 17 to 139 s each on 4 vCPUs (AMD EPYC).", "vibrations by B3LYP-D4 in C-PCM water, in PySCF, 3 runs (3 to 12 atoms): 7 to 170 s each on 4 vCPUs (AMD EPYC).", "search by a learned potential (OrbMol-v2) plus a model of solvation, 2 runs (3 to 4 atoms): 10 to 60 s each on 4 vCPUs (AMD EPYC).", "def2-TZVPD single points in PySCF, in four functionals in SMD water, and in ωB97M-V also in C-PCM and a vacuum, 10 runs (3 to 26 atoms): 18 to 1,075 s each on 4 vCPUs (AMD EPYC, Intel Xeon)."]}